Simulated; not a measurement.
{"formula": "Ba2CaAuO6", "space_group": "Fm-3m", "property": "electric field gradients and quadrupole couplings", "method": {"name": "r²SCAN", "program": "dft", "known_error": "In our tests on 74 crystals, none a known magnet or with a U, 83 quadrupole couplings lay typically 10% from the measured ones, but small ones can be far off, and in four salts with nearly degenerate d orbitals Fe's Mössbauer splittings were mostly 1.6 to 3 times too large."}, "notes": ["The gradients are for atoms at rest. Vzz is the tensor's principal value of largest size. A coupling is the size of eQVzz/h, for the isotope's tabulated quadrupole moment Q (Stone, IAEA, INDC(NDS)-0833, 2021).", "Spin–orbit coupling is left out, which can move the gradients at and beside Au. In our tests it moved some heavy elements' by next to nothing, and Bi's in Bi₂Se₃ by over half.", "The gradients are those of the magnetic state, whose order, uneven filling of the orbitals or slight distortion can give a site a gradient or an asymmetry that the structure's symmetry forbids. Where it makes a site's atoms differ, the largest is given. An NQR line leaves out the hyperfine field of that order, which would split it.", "The remaining notes are on the crystal's structure and ground state.", "Without a U, r²SCAN can turn an insulating oxide or halide with moments into a metal.", "r²SCAN can give a metal moments that are too large, or that the real one lacks, and can choose the wrong order."], "structure": {"cell": {"a": 8.414}, "sites": [["Ba", "8c", 0.25, 0.25, 0.25], ["Ca", "4a", 0, 0, 0], ["Au", "4b", 0.5, 0.5, 0.5], ["O", "24e", 0.2656, 0, 0]], "relaxed_in": "r²SCAN", "starting_structure": "a calculated one from the Alexandria database"}, "values": {"sites": {"Ba": {"Vzz_1e21_V_per_m2": 0.0}, "Ca": {"Vzz_1e21_V_per_m2": 0.0}, "Au": {"Vzz_1e21_V_per_m2": 0.0}, "O": {"Vzz_1e21_V_per_m2": 13.3, "asymmetry": 0.0, "Vzz_axis": "along ⟨100⟩ (towards a neighbouring Au)", "isotope": "17O", "quadrupole_coupling_size_MHz": 8.24, "highest_NQR_line_MHz": 2.47}}}, "ground_state": {"method": "r²SCAN", "program": "dft", "energy_above_hull_meV_per_atom": 75, "magnetic_order": "ferromagnetic"}, "notes_on_the_results": {"notes": ["Among the atoms of O, Vzz lies along 3 different directions.", "By Löwdin's projections, O's p orbital along the axis of Vzz holds 1.43 electrons, and the two across it 1.74 each on average. These counts move charge from anions to cations, so they compare only between sites with like neighbours, and to about 0.03 electron. In our tests such counts followed large changes of a gradient, but not always those of about 10%."]}, "run_times": {"this_property": ["r²SCAN single point with electric field gradients, 2 runs (10 atoms, spin-polarised): 22 s (11×11×11 k-mesh) and 28 s (14×14×14 k-mesh) on 16 vCPUs (Intel Xeon).", "r²SCAN single point (10 atoms, 9×9×9 k-mesh, spin-polarised): 37 s on 4 vCPUs (Intel Xeon).", "Together these used 16 vCPU-minutes."]}}